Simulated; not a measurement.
{"formula": "RhIn3", "space_group": "Pnma", "property": "orbital make-up of the electronic states", "method": {"name": "r²SCAN, with Löwdin's projections of the states", "program": "our DFT code", "known_error": "In our tests on 61 crystals, our DFT code and VASP agreed within 0.05 eV on a centre and 1 point on a share nine times in ten, but another choice of orbitals often changes a share by 10 to 60% of itself, and typically moves a centre by 0.1 eV, or by 0.3 for an early metal's d and 0.7 for a metal's p."}, "notes": ["Our DFT code projects the states on free atoms' orbitals, made orthogonal by Löwdin's method, and our own script averages over energy, so counts and shares are approximate.", "A shell's centre is the mean energy of the middle 80% of its filled states, over all its element's atoms, and its marks are the means around their 10% and 90% points. Its count includes its share of the bonds, so a formally empty shell has one too.", "Energies are from the Fermi level, and states are counted down to −12 eV, or −17 for In 5s and In 5p. A shell may have gaps between its marks, so its centre is a mean and needn't be a level. Weight in a distant band can pull a mark far out, and the centre too.", "Densities of states are of both spins, and are converged to about 5%, except beside narrow peaks and in dips. Those at the Fermi level are averaged over about 0.1 eV, so beside a steep edge they take in its tail.", "The rest of the states lies in shells that aren't named, such as most elements' outer s, or in no orbital, as between the atoms. Most metals' empty p shells aren't projected on, so their neighbours' counts and shares take in part of that weight.", "These states are calculated without spin–orbit coupling, which would split In 5p."], "structure": {"cell": {"a": 7.398, "b": 8.369, "c": 5.347}, "sites": [["Rh", "4c", 0.1304, 0.25, 0.0683], ["In", "4c", 0.4947, 0.25, 0.9139], ["In", "8d", 0.1701, 0.552, 0.8658]], "relaxed_in": "r²SCAN", "starting_structure": "a calculated one from the Alexandria database"}, "values": {"filled_shells": {"Rh 4d": {"electrons_per_atom": 8.5, "centre_eV": -2.61, "lower_mark_eV": -4.3, "upper_mark_eV": -1.3}, "In 5s": {"electrons_per_atom": 1.1, "centre_eV": -5.78, "lower_mark_eV": -9.0, "upper_mark_eV": -2.1}, "In 5p": {"electrons_per_atom": 1.9, "centre_eV": -3.68, "lower_mark_eV": -7.9, "upper_mark_eV": -0.7}}, "states_at_the_fermi_level_per_eV_per_atom": 0.39, "mean_states_per_eV_per_atom_in_ranges_from_the_fermi_level": {"−1.5 to 0 eV": 0.43, "−0.3 to 0 eV": 0.43, "0 to 0.3 eV": 0.35, "0 to 1.5 eV": 0.32}, "shares_at_the_fermi_level_percent": {"In 5p": 55, "Rh 4d": 28, "In 5s": 13, "the rest": 4}, "states_at_the_fermi_level_per_eV_per_atom_of_its_element": {"Rh 4d": 0.45, "In 5s": 0.069, "In 5p": 0.29}}, "ground_state": {"method": "r²SCAN", "program": "our DFT code", "energy_above_hull_meV_per_atom": 25, "magnetic_order": "none"}, "notes_on_the_results": {"notes": ["Within 1.5 eV of the Fermi level the density of states, per eV and atom and averaged over about 0.1 eV, is highest (0.67) at the lower end of that range. Within 1.5 eV of the Fermi level it is lowest (0.23) at −0.70 eV.", "The remaining notes are on the crystal's structure and ground state.", "The crystal lies 25 meV per atom above another structure of this formula, one from the Materials Project in space group P4_2/mnm."]}, "run_times": {"this_property": ["Our DFT code, r²SCAN single point with density of states (16 atoms, 175 k-points, 864-point k-mesh for the density of states): 1.8 min on 16 vCPUs (Intel Xeon)."]}}